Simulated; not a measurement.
{"material": "amorphous SiO₂/largely crystalline HfO₂ with an oxide layer of 50% Lu and 50% Mo", "family": "dipole layers between amorphous silica and largely crystalline hafnia", "design": {"dopant": "Lu", "codopant": "Mo", "share": 50}, "added_cations_1e14_per_cm2": {"Lu": 3.63, "Mo": 3.63}, "method": "Learned potentials made this structure. NEP89 quenched the two films, and PET-MAD relaxed them, and then, with every mass set to 25 u, melted the middle of the stack at 5000 K, held it at 3200 K for 4.5 ps, cooled it to 1400 K in 9 ps and then to 100 K, and relaxed it. r²SCAN at 500 eV (PAW, Γ point, dipole correction) then relaxed it for up to 12 steps, towards 0.12 eV/Å. Atoms tagged 0 stayed where the potentials put them, and those tagged 2 moved as one body. The undoped stacks' and crystalline oxides' values were calculated beforehand in the DFT code, with the same PAW files. A threshold shift is the vacuum step of a blank, which is the same stack with a layer of HfO₂, less this stack's.", "check_against_measurements": "This method missed its check: for six elements, differences between mean shifts were 0.32 V off, where 0.25 was allowed and predicting no change gives 0.44. That supports a large change's direction, and not its size. The other quantities are unchecked. No measured shift was compared for Lu. No measured shift was compared for Mo.", "limits": "There is no silicon channel, gate metal or fixed charge, and the layer was put at the interface by hand. The potentials have no explicit long-range electrostatics. PET-MAD's energies favour large dipoles more than r²SCAN's do, so it probably exaggerates differences between layers. The slab's free faces can set its gap. The melt's height is fixed by an assumed volume for each oxide, which the added thickness mostly repeats.", "note": "This is one small glass. Its step scatters from glass to glass by 0.6 to 1.2 V, depending on the layer, so only the mean of many is a prediction. A state's shares are as the DFT code divides it among the atoms, and another division would give other shares.", "zero_of_the_shifts": "The blank only adds HfO₂ to HfO₂, which should shift nothing, yet its vacuum step lies 0.26 ± 0.05 V from that of the stack with no layer, for an unknown cause. So the zero of these shifts is unsure by about that much, and those from the blank were mostly more negative than the measured ones. This layer's mean shift is negative from the blank and positive from the stack with no layer, so the calculation doesn't show which way it moves a threshold.", "threshold_shift_of_all_cells_V": {"mean": -0.122, "standard_error": 0.081, "cells": 127, "mean_from_the_stack_with_no_layer": 0.147}, "r2SCAN": {"vacuum_step_hafnia_less_silica_eV": -1.585, "slab_gap_eV": 2.571, "highest_filled_state_shares": {"O": 0.94, "Si": 0.0, "Hf": 0.06, "Mo": 0.0, "Lu": 0.0}, "lowest_empty_state_shares": {"O": 0.37, "Si": 0.0, "Hf": 0.01, "Mo": 0.59, "Lu": 0.02}, "threshold_shift_V": 0.495, "largest_force_left_eV_per_angstrom": 0.093, "dopants": {"Lu": {"effective_coordination_number": 5.67, "oxygen_bond_angstrom": 2.22, "share_of_its_oxygens_on_Si": 0.25, "share_of_its_oxygens_on_Hf": 0.35}, "Mo": {"effective_coordination_number": 3.92, "oxygen_bond_angstrom": 1.777, "share_of_its_oxygens_on_Si": 0.12, "share_of_its_oxygens_on_Hf": 0.31}}, "Si_O_Si_bridges": 45, "oxygens_on_one_Si": 6, "O_O_bonds": 0}, "structure_from_the_learned_potentials": {"cell_angstrom": [10.5, 10.5, 30.0], "elements": "O O O Si O O Si Si O O O O O O Si O O Si Si O O O Si O O Si Si Si Si O O O Si Si O O O O O O O O O Si O Si O O O O O O Si Si Si O Si O Si O Si O O Si O Si Si O O O O O O O Hf Hf O O O Hf O O O Hf O Hf Hf O O O O Hf O Hf O O Hf O Hf O Hf O O Hf O Hf O O O O O O Hf O O O O Hf Hf Hf O O O O O Hf O Hf O O O Hf Hf Hf O O Hf O Hf O O O O O Mo O O O O O O O Mo Lu O O O Lu O Lu O Mo O O O Mo O Lu O O", "tags": "01010100010011000111100111110000001010000111001100110011100000001111001121211112211112222111111121111222212212222111221122211112121121122122112111111111111111111111111111", "positions_angstrom": [[1.491, 1.993, 8.735], [2.566, 3.938, 10.319], [9.067, 2.102, 5.229], [4.58, 8.915, 11.811], [9.126, 8.83, 7.387], [0.704, 6.18, 11.506], [10.117, 4.784, 8.111], [3.852, 3.66, 6.398], [1.049, 8.034, 7.453], [4.458, 8.524, 10.253], [8.272, 7.332, 5.386], [5.706, 0.946, 7.956], [7.371, 1.921, 9.892], [0.284, 10.178, 8.815], [5.2, 6.271, 7.012], [8.322, 10.027, 5.191], [3.523, 3.583, 7.958], [0.683, 0.96, 9.674], [2.333, 3.788, 11.931], [0.683, 3.749, 12.058], [7.066, 6.547, 13.868], [2.605, 4.09, 5.486], [10.39, 8.672, 8.389], [1.583, 0.568, 10.952], [6.372, 4.243, 12.808], [8.528, 1.601, 11.011], [7.453, 9.441, 11.036], [10.278, 4.867, 11.309], [1.323, 4.971, 5.86], [8.034, 4.657, 5.583], [4.728, 7.453, 6.007], [4.507, 6.543, 8.46], [7.152, 0.854, 8.707], [3.943, 8.838, 6.302], [2.304, 7.207, 9.645], [4.949, 4.838, 6.308], [10.03, 4.691, 9.715], [9.481, 3.463, 7.407], [6.614, 1.457, 5.51], [8.233, 0.871, 7.488], [0.058, 4.29, 5.121], [7.218, 9.868, 9.476], [8.83, 0.386, 19.503], [3.684, 7.79, 9.067], [1.112, 4.947, 7.488], [1.286, 8.006, 5.841], [9.899, 1.762, 10.208], [3.742, 1.665, 10.012], [4.82, 10.1, 5.876], [6.773, 6.34, 7.274], [8.411, 2.589, 12.233], [10.298, 7.852, 9.762], [9.26, 3.594, 5.79], [5.319, 1.043, 6.366], [2.858, 2.798, 9.197], [4.226, 7.623, 12.733], [3.067, 1.057, 11.393], [9.29, 6.03, 7.471], [9.034, 8.709, 5.762], [0.013, 8.662, 5.113], [8.076, 6.075, 6.39], [2.578, 8.879, 5.452], [1.52, 6.485, 5.363], [8.101, 0.973, 5.865], [2.347, 8.745, 14.805], [1.111, 7.538, 10.682], [7.912, 3.961, 12.898], [1.604, 8.429, 11.891], [3.565, 8.89, 7.882], [4.25, 2.17, 5.97], [2.926, 2.34, 12.406], [8.42, 0.106, 11.609], [6.904, 5.479, 24.181], [7.699, 4.032, 21.194], [4.192, 5.716, 24.281], [6.63, 7.504, 18.546], [2.672, 3.886, 21.049], [6.939, 3.546, 16.635], [7.682, 5.605, 18.954], [4.308, 1.814, 24.32], [8.216, 0.365, 24.323], [6.469, 1.879, 14.586], [9.88, 3.768, 19.808], [9.528, 9.21, 20.461], [5.407, 5.994, 17.735], [6.973, 7.407, 23.495], [1.41, 3.672, 22.712], [5.27, 7.429, 24.714], [10.489, 3.597, 24.3], [4.443, 3.841, 15.268], [0.082, 5.949, 18.85], [1.506, 7.307, 19.443], [5.463, 9.157, 18.694], [0.795, 4.13, 18.262], [8.286, 1.442, 22.018], [2.492, 6.801, 21.265], [9.566, 9.187, 24.116], [2.759, 5.464, 18.917], [4.011, 5.715, 20.589], [2.997, 5.03, 12.725], [8.627, 2.319, 20.283], [8.032, 8.165, 24.887], [8.319, 6.29, 22.35], [9.182, 5.216, 23.875], [5.699, 2.063, 22.887], [3.539, 2.788, 19.589], [2.722, 2.223, 23.239], [4.902, 5.504, 22.466], [5.163, 1.158, 16.905], [2.338, 5.129, 23.718], [2.986, 0.106, 24.48], [8.491, 9.12, 22.406], [6.394, 3.985, 22.733], [1.723, 2.336, 18.823], [3.386, 9.676, 22.163], [0.052, 7.423, 20.968], [10.265, 6.876, 24.361], [4.181, 9.043, 23.95], [3.551, 5.308, 16.777], [1.86, 0.057, 19.204], [4.639, 3.764, 24.795], [5.5, 0.124, 24.441], [8.027, 3.404, 23.779], [2.081, 10.409, 17.12], [0.817, 10.423, 20.899], [9.125, 5.775, 20.462], [4.416, 3.512, 17.844], [9.393, 1.908, 23.657], [3.632, 6.325, 15.109], [0.214, 0.459, 24.268], [5.161, 4.032, 20.256], [6.323, 4.222, 18.552], [6.836, 0.224, 22.815], [4.719, 9.304, 20.583], [3.653, 0.844, 19.935], [2.885, 7.457, 24.176], [1.695, 0.327, 22.747], [8.509, 3.799, 14.459], [1.301, 6.934, 22.969], [5.806, 8.878, 22.547], [0.329, 2.029, 22.174], [0.033, 5.175, 22.22], [0.843, 8.903, 23.083], [6.245, 0.118, 20.751], [5.561, 2.539, 15.889], [7.076, 2.404, 19.056], [3.818, 10.33, 12.101], [8.857, 5.097, 12.113], [1.772, 4.495, 16.623], [10.434, 8.751, 16.05], [9.824, 3.274, 16.985], [2.217, 7.393, 17.29], [8.774, 2.525, 15.785], [2.178, 7.049, 13.379], [5.264, 7.243, 20.294], [6.139, 9.34, 11.953], [2.9, 8.879, 19.552], [6.799, 0.284, 18.49], [7.551, 8.826, 17.302], [8.647, 9.798, 15.852], [8.205, 8.001, 11.394], [8.39, 7.484, 13.202], [8.193, 7.835, 19.873], [7.963, 1.144, 16.742], [9.692, 1.329, 14.949], [1.655, 8.839, 16.383], [8.124, 9.036, 13.994], [4.954, 5.595, 13.582], [0.428, 8.98, 18.823], [9.966, 7.023, 13.759]]}, "structure_after_r2SCAN": {"cell_angstrom": [10.5, 10.5, 30.0], "elements": "O O O Si O O Si Si O O O O O O Si O O Si Si O O O Si O O Si Si Si Si O O O Si Si O O O O O O O O O Si O Si O O O O O O Si Si Si O Si O Si O Si O O Si O Si Si O O O O O O O Hf Hf O O O Hf O O O Hf O Hf Hf O O O O Hf O Hf O O Hf O Hf O Hf O O Hf O Hf O O O O O O Hf O O O O Hf Hf Hf O O O O O Hf O Hf O O O Hf Hf Hf O O Hf O Hf O O O O O Mo O O O O O O O Mo Lu O O O Lu O Lu O Mo O O O Mo O Lu O O", "tags": "01010100010011000111100111110000001010000111001100110011100000001111001121211112211112222111111121111222212212222111221122211112121121122122112111111111111111111111111111", "positions_angstrom": [[1.491, 1.993, 8.735], [2.506, 3.995, 10.322], [9.067, 2.102, 5.229], [4.573, 9.008, 11.781], [9.126, 8.83, 7.387], [0.735, 6.264, 11.513], [10.117, 4.784, 8.111], [3.852, 3.66, 6.398], [1.049, 8.034, 7.453], [4.503, 8.591, 10.224], [8.272, 7.332, 5.386], [5.706, 0.946, 7.956], [7.34, 2.008, 9.817], [0.29, 10.164, 8.881], [5.2, 6.271, 7.012], [8.322, 10.027, 5.191], [3.523, 3.583, 7.958], [0.664, 0.989, 9.698], [2.299, 3.896, 11.95], [0.644, 3.852, 12.092], [7.191, 6.757, 13.914], [2.605, 4.09, 5.486], [10.39, 8.672, 8.389], [1.577, 0.678, 10.989], [6.316, 4.6, 12.694], [8.458, 1.783, 10.986], [7.481, 9.588, 11.142], [10.279, 4.981, 11.308], [1.323, 4.971, 5.86], [8.034, 4.657, 5.583], [4.728, 7.453, 6.007], [4.507, 6.543, 8.46], [7.152, 0.854, 8.707], [3.943, 8.838, 6.302], [2.334, 7.256, 9.67], [4.949, 4.838, 6.308], [10.028, 4.722, 9.724], [9.481, 3.463, 7.407], [6.614, 1.457, 5.51], [8.233, 0.871, 7.488], [0.058, 4.29, 5.121], [7.283, 9.928, 9.556], [8.744, 1.074, 19.522], [3.713, 7.811, 9.074], [1.112, 4.947, 7.488], [1.286, 8.006, 5.841], [9.861, 1.77, 10.221], [3.743, 1.755, 10.035], [4.82, 10.1, 5.876], [6.773, 6.34, 7.274], [8.334, 2.908, 12.094], [10.291, 7.806, 9.726], [9.26, 3.594, 5.79], [5.319, 1.043, 6.366], [2.83, 2.847, 9.208], [4.128, 7.765, 12.702], [3.062, 1.168, 11.415], [9.29, 6.03, 7.471], [9.034, 8.709, 5.762], [0.013, 8.662, 5.113], [8.076, 6.075, 6.39], [2.578, 8.879, 5.452], [1.52, 6.485, 5.363], [8.101, 0.973, 5.865], [2.138, 9.175, 14.734], [1.113, 7.604, 10.662], [7.845, 4.265, 12.8], [1.524, 8.578, 11.832], [3.565, 8.89, 7.882], [4.25, 2.17, 5.97], [2.907, 2.45, 12.429], [8.246, 0.375, 11.75], [6.812, 6.192, 24.194], [7.63, 4.734, 21.222], [4.1, 6.429, 24.294], [6.532, 8.163, 18.582], [2.593, 4.556, 21.059], [6.838, 4.134, 16.566], [7.578, 6.267, 18.963], [4.217, 2.527, 24.333], [8.124, 1.078, 24.336], [6.064, 2.291, 14.557], [9.81, 4.449, 19.831], [9.454, 9.901, 20.48], [5.305, 6.662, 17.727], [6.882, 8.12, 23.507], [1.318, 4.385, 22.725], [5.178, 8.142, 24.727], [10.398, 4.31, 24.313], [4.332, 4.385, 15.312], [-0.009, 6.637, 18.892], [1.415, 7.99, 19.474], [5.378, 9.83, 18.732], [0.723, 4.822, 18.322], [8.19, 2.151, 22.038], [2.416, 7.477, 21.277], [9.474, 9.9, 24.129], [2.655, 6.12, 18.937], [3.934, 6.388, 20.594], [2.942, 5.152, 12.746], [8.546, 3.016, 20.305], [7.94, 8.878, 24.9], [8.227, 7.002, 22.363], [9.09, 5.929, 23.888], [5.607, 2.776, 22.9], [3.466, 3.44, 19.615], [2.631, 2.936, 23.252], [4.81, 6.216, 22.479], [5.062, 1.767, 17.076], [2.246, 5.842, 23.731], [2.895, 0.819, 24.493], [8.399, 9.833, 22.418], [6.302, 4.698, 22.746], [1.662, 3.003, 18.821], [3.284, 10.371, 22.181], [-0.022, 8.131, 21.007], [10.173, 7.589, 24.373], [4.09, 9.756, 23.963], [3.444, 5.903, 16.8], [1.773, 0.725, 19.164], [4.547, 4.477, 24.808], [5.408, 0.837, 24.454], [7.935, 4.116, 23.792], [1.99, 10.965, 17.061], [0.755, 11.136, 20.887], [9.019, 6.469, 20.479], [4.324, 4.164, 17.857], [9.301, 2.621, 23.67], [3.484, 6.779, 15.058], [0.122, 1.172, 24.281], [5.095, 4.719, 20.239], [6.237, 4.882, 18.499], [6.744, 0.936, 22.828], [4.621, 9.998, 20.602], [3.559, 1.506, 19.959], [2.793, 8.17, 24.189], [1.604, 1.04, 22.76], [8.404, 4.111, 14.376], [1.21, 7.647, 22.982], [5.715, 9.591, 22.56], [0.23, 2.744, 22.186], [-0.062, 5.88, 22.23], [0.752, 9.616, 23.096], [6.135, 0.84, 20.764], [5.438, 3.062, 15.937], [7.028, 3.103, 19.049], [3.859, 10.442, 12.07], [8.878, 5.364, 12.094], [1.646, 5.145, 16.64], [10.28, 9.292, 16.141], [9.71, 3.928, 17.063], [2.131, 8.004, 17.294], [8.761, 3.077, 15.852], [2.012, 7.29, 13.445], [5.182, 7.92, 20.312], [6.151, 9.323, 11.996], [2.814, 9.558, 19.554], [6.709, 0.953, 18.524], [7.447, 9.488, 17.329], [8.534, 10.358, 15.832], [8.388, 8.257, 11.528], [8.53, 7.694, 13.314], [8.123, 8.508, 19.89], [7.783, 1.749, 16.673], [9.768, 1.846, 15.161], [1.527, 9.395, 16.338], [8.23, 9.241, 14.095], [4.84, 5.844, 13.576], [0.332, 9.657, 18.853], [10.116, 7.205, 13.889]]}, "run_times": ["melt and quench of 2 cells with the learned potential PET-MAD, 64 runs (170 atoms): 2,502 to 6,261 s each on 4 vCPUs (AMD EPYC, Intel Xeon).", "r²SCAN relaxation, 128 runs (170 atoms): 121 to 1,230 s each on 16 vCPUs (AMD EPYC, Intel Xeon).", "HSE06 single point, 4 runs (170 atoms): 420 to 879 s each on 16 vCPUs (AMD EPYC)."]}